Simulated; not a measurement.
{"formula": "C24H16Cd2N14O6", "space_group": "P-1", "property": "relaxed structure and formation energy", "method": {"name": "r²SCAN+rVV10", "program": "dft", "known_error": "On molecular and organic crystals with hydrogen in our tests, none with a Hubbard U, it put 14 formation energies 0.1 eV per atom below their measured enthalpies, and made volumes 5% too small, on average. Its competing phases and elements may have used any of our builds. Put on one zero, their energies agreed within 0.13 meV per atom in nine of ten, but about one magnetic run in fifty ended in another state."}, "notes": ["The hull is built from a list of measured and predicted phases of these elements, in the same method. Most of those were relaxed by a learned potential and then loosely by DFT, which in a few left the potential's cell as it was.", "The formation energy leaves out zero-point energy, which matters with so much hydrogen.", "An organic compound can lie far above the hull and still keep, since its bonds change only over high barriers.", "The groups are judged by their atoms' distances, and leave out bonds to metals.", "A label such as C1 counts that element's sites, in the structure's order.", "The formation energy is relative to hcp Cd, graphite, O₂ molecules, N₂ molecules and H₂ molecules.", "Our list of phases has no other structure of this formula, so none was compared.", "r²SCAN makes azides too stable beside N₂. In our tests without dispersion, 11 metal azides all came out below their measured formation enthalpies (Gray and Waddington, 1956, Proc. R. Soc. Lond. A 235, 106), by 0.5 to 1.1 eV for each N₃ group. So an azide can seem stable though the real one would release energy by giving off N₂.", "The gap in r²SCAN+rVV10 is typically 20 to 30% too narrow, by our tests."], "structure": {"cell": {"a": 6.23, "b": 10.578, "c": 11.121, "alpha": 107.81, "beta": 95.4, "gamma": 107.08}, "sites": [["Cd", "2i", 0.1877, 0.3174, 0.1973], ["C", "2i", 0.0496, 0.5623, 0.1315], ["C", "2i", 0.0888, 0.3969, 0.9468], ["C", "2i", 0.1243, 0.6232, 0.2738], ["C", "2i", 0.1541, 0.7628, 0.3445], ["C", "2i", 0.1967, 0.2875, 0.9031], ["C", "2i", 0.2255, 0.8116, 0.4771], ["C", "2i", 0.2455, 0.585, 0.4583], ["C", "2i", 0.2698, 0.7212, 0.5355], ["C", "2i", 0.2866, 0.1055, 0.9435], ["C", "2i", 0.2897, 0.2669, 0.793], ["C", "2i", 0.3736, 0.0739, 0.8316], ["C", "2i", 0.3755, 0.1567, 0.7561], ["O", "2i", 0.2015, 0.2735, 0.3938], ["O", "2i", 0.2156, 0.1025, 0.2299], ["O", "2i", 0.2086, 0.0783, 0.4174], ["N", "2i", 0.1298, 0.4603, 0.074], ["N", "2i", 0.1744, 0.537, 0.3306], ["N", "2i", 0.2013, 0.21, 0.9789], ["N", "2i", 0.2179, 0.7606, 0.8555], ["N", "2i", 0.2081, 0.1495, 0.3485], ["N", "2i", 0.3149, 0.6813, 0.8172], ["N", "2i", 0.4111, 0.6015, 0.778], ["H", "2i", 0.1282, 0.8348, 0.2984], ["H", "2i", 0.2452, 0.9195, 0.5325], ["H", "2i", 0.2829, 0.5116, 0.4998], ["H", "2i", 0.2833, 0.0446, 1.0065], ["H", "2i", 0.2933, 0.3348, 0.7369], ["H", "2i", 0.3241, 0.7553, 0.6387], ["H", "2i", 0.4401, 0.9876, 0.8067], ["H", "2i", 0.4418, 0.1368, 0.6684]], "relaxed_in": "r²SCAN+rVV10", "before_relaxation": {"source": "a measured one from the Crystallography Open Database", "space_group": "P-1", "cell": {"a": 6.337, "b": 10.702, "c": 11.319, "alpha": 107.77, "beta": 95.23, "gamma": 104.29}, "sites": [["Cd", "2i", 0.1857, 0.3138, 0.1909], ["C", "2i", 0.0483, 0.5603, 0.1289], ["C", "2i", 0.0889, 0.3973, 0.9461], ["C", "2i", 0.1225, 0.6181, 0.2686], ["C", "2i", 0.1513, 0.7536, 0.3379], ["C", "2i", 0.1981, 0.2864, 0.9011], ["C", "2i", 0.2188, 0.7989, 0.4668], ["C", "2i", 0.2356, 0.576, 0.4474], ["C", "2i", 0.2598, 0.7079, 0.5226], ["C", "2i", 0.2862, 0.1037, 0.9374], ["C", "2i", 0.2902, 0.2646, 0.7931], ["C", "2i", 0.3711, 0.072, 0.8283], ["C", "2i", 0.3742, 0.1543, 0.7558], ["O", "2i", 0.1989, 0.2624, 0.383], ["O", "2i", 0.2209, 0.1038, 0.2206], ["O", "2i", 0.2268, 0.0718, 0.4004], ["N", "2i", 0.1304, 0.4581, 0.0709], ["N", "2i", 0.1689, 0.5296, 0.322], ["N", "2i", 0.2019, 0.209, 0.9755], ["N", "2i", 0.206, 0.7545, 0.8534], ["N", "2i", 0.2142, 0.1428, 0.3363], ["N", "2i", 0.3163, 0.6825, 0.8199], ["N", "2i", 0.4255, 0.609, 0.7829], ["H", "2i", 0.1254, 0.8139, 0.298], ["H", "2i", 0.2362, 0.8896, 0.5152], ["H", "2i", 0.2672, 0.5154, 0.4854], ["H", "2i", 0.2873, 0.049, 0.9873], ["H", "2i", 0.2955, 0.3231, 0.7466], ["H", "2i", 0.3031, 0.7353, 0.6095], ["H", "2i", 0.4254, 0.9965, 0.8041], ["H", "2i", 0.4326, 0.1358, 0.682]]}}, "values": {"formation_energy_eV_per_atom": -0.01, "energy_above_hull_meV_per_atom": 384, "cohesive_energy_eV_per_atom": 5.0, "band_gap_eV": 2.12, "gap_is_direct": false, "least_direct_gap_eV": 2.14, "density_g_per_cm3": 2.09, "volume_Å3_per_atom": 10.54, "magnetic_order": "none", "covalent_groups_of_non_metals_per_formula_unit": {"C24H16N6": 1, "NO3": 2, "N3": 2}, "dimensions_of_bonding": 1, "is_polar": false, "nearest_neighbours_Å": {"C–H": 1.08, "N–N": 1.17, "O–N": 1.23, "C–N": 1.33, "Cd–N": 2.35}, "neighbours": {"Cd": "5 N (1 at 2.35, 3 at 2.37 and 1 at 2.41 Å) and 2 O at 2.37 and 2.46 Å [distorted CdN₅O₂ pentagonal bipyramid; 1 more N at 2.81 Å]", "C1, C2, C3 and C5": "1 N at 1.33 to 1.35 Å and 2 C at 1.39 to 1.48 Å", "C4, C6, C8, C10, C11 and C12": "1 H at 1.08 Å and 2 C at 1.38 to 1.39 Å (C–C–C 118 to 120°)", "C7 and C9": "1 H at 1.08 Å, 1 N at 1.33 Å and 1 C at 1.39 Å (N–C–C 122°)", "O1 and O2": "1 N at 1.27 Å and 1 Cd at 2.37 to 2.46 Å (N–O–Cd 92 to 97°)", "O3": "1 N at 1.23 Å", "N1, N2 and N3": "2 C at 1.33 to 1.35 Å (119 to 123° apart) and 1 Cd at 2.37 to 2.41 Å", "N4 and N7": "1 N at 1.17 to 1.18 Å and 1 Cd at 2.35 to 2.37 Å (N–N–Cd 120°)", "N5": "3 O (1 at 1.23 and 2 at 1.27 Å)", "N6": "2 N at 1.17 and 1.18 Å (179° apart)", "H1, H2, H3, H4, H5, H6, H7 and H8": "1 C at 1.08 Å"}, "lowest_mixture_of_other_formulas": [{"formula": "C3H6N6", "space_group": "P2_1/c", "share_of_atoms": 0.524, "formation_energy_eV_per_atom": -0.23}, {"formula": "C", "share_of_atoms": 0.25}, {"formula": "CdCO3", "space_group": "R-3c", "share_of_atoms": 0.121, "formation_energy_eV_per_atom": -1.547, "structure_is_from": "the Materials Project"}, {"formula": "NH4CH2O2N", "space_group": "Ibam", "share_of_atoms": 0.089, "formation_energy_eV_per_atom": -0.731, "structure_is_from": "the Materials Project"}, {"formula": "CdO", "space_group": "Fm-3m", "share_of_atoms": 0.016, "formation_energy_eV_per_atom": -1.313, "structure_is_from": "the Materials Project"}], "energy_above_that_mixture_meV_per_atom": 384}, "measured": ["Measured at 298 K: a = 6.337 Å, b = 10.702 Å, c = 11.319 Å, α = 107.77°, β = 95.23° and γ = 104.29° (Wan et al., CrystEngComm, 2016; COD 7225262). The relaxed volume is 6.2% smaller. In the measured cell, the relaxed fractional coordinates put every atom but H within 0.24 Å of its measured place, and every H within 0.33 Å. A measured place of H is often rough, above all where it was found with X-rays, which hardly see H and put it too near the atom that it is bonded to."], "notes_on_the_results": {"notes": ["DFT reaches this structure both by itself and after a learned potential has taken the relaxation's first steps. No distortion of lower symmetry was looked for, except any that an order of spins or orbitals brings, so the crystal may be unstable against one.", "Its volume ends 6% smaller than in the measured structure from which it began. The calculation leaves out thermal and zero-point expansion.", "The strongest bonds, judged by their lengths, form chains, and the shortest contact between those is H–H at 2.22 Å. Between atoms other than H it is C–O at 3.09 Å.", "No moments survive from a start with parallel spins.", "The band gap is indirect, from Γ to the zone-boundary point k = (0.5, 0, 0). The least direct gap lies at the zone-boundary point k = (0, 0.5, 0). Here k is in the reciprocal axes of the conventional cell."]}, "run_times": {"relaxation_and_ground_state": ["The learned potential PET-MAD, first guess at the structure, which DFT may not use (62 atoms): 42 s on 4 vCPUs (AMD EPYC).", "r²SCAN+rVV10 single point, 2 runs (62 atoms, 16 k-points, spin-polarised): 19 s each on 16 vCPUs (AMD EPYC).", "r²SCAN+rVV10 relaxation, 5 runs (62 atoms): from 12 s (12 k-points, 3 steps) to 64 s (16 k-points, 16 steps) on 16 vCPUs (AMD EPYC), summing to 2.6 min.", "r²SCAN+rVV10 single point with band energies, 2 runs (62 atoms, 16 k-points): 15 s (bands at 38 k-points) and 33 s (bands at 81 k-points) on 16 vCPUs (AMD EPYC).", "Together these used 67 vCPU-minutes."]}}